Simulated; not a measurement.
{"formula": "Na2BeB2O5", "space_group": "C2/c", "property": "refractive index and optical absorption", "method": {"name": "r²SCAN by independent particles, moved to HSE06's gap, without excitons, local fields, phonons or spin–orbit coupling", "program": "dft", "known_error": "In our tests on 54 crystals with direct gaps over 1.2 eV, it missed the refractive index measured below the gap by 3% on average, while Abbe numbers were about a quarter too high, and absorption near the edge was often only half the measured."}, "notes": ["The onsets share the error of HSE06's gap. In our tests on 19 crystals other than halides to which it gave over 6 eV, HSE06 missed the measured gap, mostly an edge of absorption, by 0.65 eV on average, and was usually too narrow.", "The remaining notes are on the crystal's structure and ground state.", "The gap in r²SCAN is typically 20 to 30% too narrow, by our tests."], "structure": {"cell": {"a": 5.782, "b": 8.143, "c": 8.868, "beta": 100.28}, "sites": [["Na", "8f", 0.0148, 0.1948, 0.0749], ["Be", "4e", 0, 0.7904, 0.25], ["B", "8f", 0.1652, 0.4928, 0.6768], ["O", "4e", 0, 0.4267, 0.25], ["O", "8f", 0.1559, 0.3277, 0.6588], ["O", "8f", 0.1697, 0.0888, 0.8722]], "relaxed_in": "r²SCAN", "starting_structure": "a measured one from the Crystallography Open Database"}, "values": {"refractive_index_at_long_wavelengths": 1.54, "electronic_permittivity": 2.38, "refractive_index_at_589_nm": 1.55, "refractive_index_at_589_nm_by_polarisation": {"at 38° from c": 1.5, "at 28° from a": 1.57, "along b": 1.58}, "birefringence_at_long_wavelengths": 0.079, "birefringence_at_589_nm": 0.082, "abbe_number": 74, "onset_of_direct_absorption_at_1_per_μm_eV": 7.16, "onset_above_band_gap_eV": 0.4, "onset_of_direct_absorption_at_10_per_μm_eV": 8.29, "direct_absorption_at_589_nm_per_μm": 0, "efficiency_of_an_ideal_solar_cell_0.5_μm_thick_by_direct_absorption_percent": 0.0}, "ground_state": {"method": "r²SCAN", "program": "dft", "energy_above_hull_meV_per_atom": 0, "magnetic_order": "none"}, "notes_on_the_results": {"notes": ["Every transition is moved up by 1.14 eV, which makes the least direct gap 6.81 eV, as in HSE06. The band gap in HSE06 is 6.76 eV, and without phonons nothing is absorbed between the two.", "The transition across r²SCAN's least direct gap, at Γ, is weak: its Kane energy 2|p|²/m is 0.04 eV, as a mean over polarisations. That is summed over the 2 transitions within about 0.03 eV of the lowest. The first transition at that point whose mean Kane energy is 1 eV or more lies 0.31 eV higher.", "Direct absorption that is under 1 per μm, but can still matter in a thick piece, begins at the least direct gap of 6.81 eV.", "Some polarisation reaches 1 per μm at 7.11 eV, and at 7.53 eV all of them do, a spread of 0.41 eV. The first polarisation lies at 11° from a and the last at 34° from c, 78° apart.", "Up to 14 eV, the mean ε₂, smoothed, has peaks of 2.9 at 10.1 eV and 2.3 at 12.4 eV."]}, "run_times": {"this_property": ["HSE06 single point with band energies (20 atoms, 30 k-points, bands at 6 k-points): 15 s on 16 vCPUs (AMD EPYC).", "r²SCAN single point with independent-particle optics, 2 runs (20 atoms, 96 k-points): 16 s (1 k-point for the optics, 36 empty bands) and 3.7 min (53 empty bands) on 4 vCPUs (AMD EPYC).", "Together these used 20 vCPU-minutes."]}}